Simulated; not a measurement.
{"formula": "Cr3Rh", "space_group": "Pm-3n", "property": "surface energy and work function", "of": {"face": "(1 1 0)", "termination": "half a plane of Rh, with Cr at 0.84 Å beneath it as cut"}, "method": {"name": "r²SCAN on a slab", "program": "dft", "known_error": "In our r²SCAN tests on four faces of Fe and Ni, work functions were 0.25 to 1.0 eV too low, and Fe's mean surface energy matched measurement; other magnets' are untested."}, "notes": ["The slab was started in the crystal's magnetic order, and no other was tried at the face.", "The surface stress is rough: in our test on one face of a metal, it went from 0.8 to 1.9 N/m with the mesh and the thickness.", "The moments are sizes, for each element's outermost atoms, however deep those lie. Each is within a sphere whose radius is about 0.4 of its atom's shortest bond, so a change in that bond at the face changes the value by that alone.", "The cut leaves half of one plane on each side, and a face that ends in a whole plane can have very different values.", "The cut breaks 37.9 Cr–Rh (2.64 to 2.67 Å) and 31.6 Cr–Cr (2.37 to 2.92 Å) bonds per nm², for the two new faces together.", "The slab is bare and stoichiometric. A learned potential (PET-OMat) chose its cut and starting positions, from which r²SCAN relaxed it. A reconstruction may have been missed, and no other thickness was tried.", "The remaining notes are on the crystal's structure and ground state.", "r²SCAN puts the magnetic metals Cr, Fe and Co too low in energy beside many of their compounds, so one that has been made can seem unstable, most of all where that element is among its competing phases.", "r²SCAN can give a metal moments that are too large, or that the real one lacks, and can choose the wrong order."], "caution": "The crystal's structure or ground state is in some doubt; see the notes after the results.", "structure": {"cell": {"a": 4.747}, "sites": [["Cr", "6c", 0.25, 0, 0.5], ["Rh", "2a", 0, 0, 0]], "relaxed_in": "r²SCAN", "starting_structure": "a calculated one from the Materials Project", "slab": {"atoms": 32, "thickness_A": 13.5, "surface_cell": {"a": 4.75, "b": 6.68, "gamma": 89.1}}}, "values": {"surface_energy_J_per_m2": 2.23, "work_function_eV": 4.13, "tensile_surface_stress_averaged_over_directions_N_per_m": 0.5, "outer_atoms_move_out_from_slab_middle_A": {"Rh": -0.13}, "moment_within_spheres_of_topmost_atoms_μB": {"Cr": 3.33}, "their_moment_within_spheres_in_the_crystal_μB": {"Cr": 2.42}}, "ground_state": {"method": "r²SCAN", "program": "dft", "energy_above_hull_meV_per_atom": 142, "magnetic_order": "antiferromagnetic"}, "notes_on_the_results": {"notes": ["Another cut of this face gives 2.25 J/m², as the mean of its two sides.", "Another cut of this face gives 2.24 J/m², as the mean of its two sides.", "The remaining notes are on the crystal's structure and ground state.", "In its magnetic order, a distortion strains the crystal by up to 1.1%, which is averaged out in the structure that is given."]}, "run_times": {"this_property": ["The learned potential PET-OMat, first guess at the structure, which DFT may not use (8 atoms): 7 s on 4 vCPUs (Intel Xeon).", "The learned potential PET-OMat, screening and relaxations of candidate slabs, 3 runs (at most 96 atoms): from 46 s (1 face) to 2.5 min (8 faces) on 16 vCPUs, summing to 4.6 min.", "r²SCAN relaxation in a fixed cell, 8 runs (spin-polarised, cell with vacuum): from 15 min (32 atoms, 48 k-points, 7 steps) to 4.1 h (64 atoms, 24 k-points, 7 steps) on 16 vCPUs, summing to 8.9 h.", "r²SCAN single point, 13 runs (spin-polarised): from 97 s (8 atoms, 1,944 k-points) to 61 min (16 atoms, 1,080 k-points) on 16 vCPUs, summing to 3.7 h.", "r²SCAN single point, 2 runs (64 atoms, spin-polarised, cell with vacuum): 21 min (60 k-points) and 28 min (45 k-points) on 32 vCPUs (AMD EPYC).", "Together these used 230 vCPU-hours.", "These runs were for 8 cuts of its faces together."]}}